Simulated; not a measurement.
{"formula": "Ba2PbNpO6", "space_group": "C2/m", "property": "relaxed structure and formation energy", "method": {"name": "r²SCAN+U (U = 1 eV on Np)", "program": "dft", "known_error": "On 18 oxides and halides of Np and Pu in our tests, each left out of the fit of its elements' energies, it missed measured formation enthalpies by 0.04 eV per atom on average, but, partly against estimated enthalpies, it put some halides 0.05 to 0.27 too low."}, "notes": ["A learned potential took the relaxation's first steps, and DFT finished it. No distortion of lower symmetry was looked for, except any that an order of spins or orbitals brings, so the crystal may be unstable against one.", "The values with spin–orbit coupling rest on a further run, with no atom moved and the spins started along c. All the others leave it out. Without spin–orbit coupling, the formation energy of a compound of Pb or Bi is probably too low.", "The hull is built from a list of measured and predicted phases of these elements, in the same method. Most of those were relaxed by a learned potential and then loosely by DFT, which in a few left the potential's cell as it was.", "The energies of the metals with a U, and of O₂, F₂ and Cl₂, each have a shift that is fitted to measured formation enthalpies.", "A label such as O1 counts that element's sites, in the structure's order.", "Through its 9 O, Ba shares faces with 1 Ba, 1 Pb and 2 Np, edges with 4 Ba, 3 Pb and 1 Np, and corners with 6 Ba and 1 Np. Through its 6 O, Pb shares faces with 2 Ba, edges with 6 Ba, and corners with 6 Np. Through its 6 O, Np shares faces with 4 Ba, edges with 2 Ba, and corners with 2 Ba and 6 Pb.", "The formation energy is relative to bcc Ba, fcc Pb, Np's fitted energy and O₂'s fitted energy.", "The moments on neptunium are the spins alone, without the orbital moment, which opposes the spin and is usually as large or larger. The real moments on neptunium, and their order, may be quite different, or they may vanish.", "Neptunium has no stable isotope, so this crystal is radioactive.", "Its gap is called direct or indirect in the zone of the magnetic cell, which is twice as large as the crystal's primitive cell and folds its bands.", "The formation energy isn't corrected for spin–orbit coupling.", "In our tests on NpO₂ and PuO₂, the gap in r²SCAN+U was 0.9 to 1.4 eV too narrow (against the measured gaps in McCleskey et al., J. Appl. Phys. 113, 013515, 2013).", "With spin–orbit coupling a gap in r²SCAN+U is usually too narrow, so it needn't be nearer the real one than the gap without.", "r²SCAN+U can choose the wrong magnetic order, or give one to a crystal that really has none."], "caution": "Some of these results are doubtful; see the notes after them.", "structure": {"cell": {"a": 10.772, "b": 6.219, "c": 6.346, "beta": 124.97}, "sites": [["Ba", "4i", 0.2484, 0, 0.736], ["Pb", "2a", 0, 0, 0], ["Np", "2d", 0, 0.5, 0.5], ["O", "4i", 0.2772, 0, 0.1819], ["O", "8j", 0.0554, 0.2677, 0.3319]], "relaxed_in": "r²SCAN+U (U = 1 eV on Np)", "before_relaxation": {"source": "a calculated one from the Alexandria database", "space_group": "C2/m", "cell": {"a": 10.878, "b": 6.287, "c": 6.395, "beta": 124.83}, "sites": [["Ba", "4i", 0.2482, 0, 0.7343], ["Pb", "2a", 0, 0, 0], ["Np", "2d", 0, 0.5, 0.5], ["O", "4i", 0.2786, 0, 0.1832], ["O", "8j", 0.0555, 0.2686, 0.3325]]}}, "values": {"formation_energy_eV_per_atom": -2.82, "energy_above_hull_meV_per_atom": 25, "band_gap_eV": 2.17, "gap_is_direct": true, "least_direct_gap_eV": 2.17, "density_g_per_cm3": 7.77, "volume_Å3_per_atom": 17.42, "magnetic_order": "antiferromagnetic", "kind_of_order_is_decided_in_this_method": true, "net_moment_μB_per_formula_unit": 0.0, "band_gap_with_spin_orbit_eV": 1.75, "dimensions_of_bonding": 3, "is_polar": false, "nearest_neighbours_Å": {"Np–O": 2.07, "Pb–O": 2.47, "Ba–O": 2.66}, "neighbours": {"Ba": "9 O (5 at 2.66 to 2.79 and 4 at 3.19 to 3.47 Å) [3 more O at 3.60 to 3.70 Å]", "Pb": "6 O (4 at 2.47 and 2 at 2.51 Å) [PbO₆ octahedron, angles 85 to 95°]", "Np": "6 O (2 at 2.07 and 4 at 2.08 Å) [NpO₆ octahedron]", "O1": "1 Np at 2.07 Å, 1 Pb at 2.51 Å and 3 Ba (1 at 2.66 and 2 at 3.19 Å)", "O2": "1 Np at 2.08 Å, 1 Pb at 2.47 Å and 3 Ba (1 at 2.75, 1 at 2.79 and 1 at 3.47 Å)"}, "shortest_distances_of_other_pairs_Å": {"Ba–Np": 3.77, "Ba–Pb": 3.82}, "lowest_mixture_of_other_formulas": [{"formula": "Ba2NpO5", "space_group": "C2/c", "share_of_atoms": 0.8, "formation_energy_eV_per_atom": -3.226, "structure_is_from": "Alexandria"}, {"formula": "PbO", "space_group": "P4/nmm", "share_of_atoms": 0.2, "formation_energy_eV_per_atom": -1.322, "structure_is_from": "the Materials Project"}], "energy_above_that_mixture_meV_per_atom": 25}, "notes_on_the_results": {"notes": ["Another structure of this formula, one built by analogy with a form of Ba₂PbPuO₆, in space group Fm-3m, lies 64 meV per atom above the crystal.", "Occupations of the f shells' natural orbitals, out of 1 for each spin, with U = 1 eV on Np: Np, majority 1.00, 0.39, 0.38 × 2, 0.13 × 2, 0.12 and minority 0.27 × 2, 0.26, 0.12 × 3, 0.00. These 5f orbitals are found without spin–orbit coupling, which would mix them, so the real states are combinations of them.", "The electrons with a U may settle in several states, and this is the lowest that a search found in this cell."]}, "run_times": {"relaxation_and_ground_state": ["The learned potential PET-OMat, first guess at the structure, which DFT may not use (10 atoms): 9 s on 4 vCPUs (AMD EPYC).", "r²SCAN+U single point, 12 runs: from 15 s (10 atoms, 60 k-points, light settings) to 71 s (20 atoms, 36 k-points, spin-polarised, light settings) on 4 vCPUs (Intel Xeon), summing to 8.2 min.", "r²SCAN+U single point, 5 runs (spin-polarised): from 10 s (20 atoms, 32 k-points, light settings) to 55 s (20 atoms, 108 k-points) on 16 vCPUs, summing to 2.1 min.", "r²SCAN+U search for the lowest filling of the orbitals, 2 runs (spin-polarised, light settings): 26 s (20 atoms, 9 k-points) and 94 s (10 atoms, 16 k-points) on 4 vCPUs (Intel Xeon).", "r²SCAN+U relaxation (10 atoms, 60 k-points, spin-polarised, 7 steps): 33 s on 16 vCPUs (AMD EPYC).", "r²SCAN+U single point with band energies, 3 runs (20 atoms, spin-polarised): from 10 s (24 k-points, bands at 8 k-points) to 55 s (108 k-points, bands at 10 k-points) on 16 vCPUs, summing to 92 s.", "r²SCAN+U+SOC single point with band energies, 2 runs (20 atoms, 24 k-points): 2.7 min (bands at 8 k-points) and 17 min (with a search for the band edges over many further k-points) on 16 vCPUs (Intel Xeon).", "Together these used 7.0 vCPU-hours."]}}